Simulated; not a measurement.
{"step": "Ru(chd)(CO)3* → Ru(CO)3* + chd*", "covered_by": "CO*, 6 in the cell, or 3.8 a nm²", "abbreviations": {"chd": "1,3-cyclohexadiene, C6H8"}, "face": "Ru(0001)", "about": "Part of a network of reactions for the thermal atomic layer deposition of Ru on itself. The slab was cut from the crystal at rev-vdW-DF2's lattice (a = 2.711, c = 4.276 Å), and is 6.4 Å thick, with its lowest 50% of atoms held. In rev-vdW-DF2's tests of this slab with Cl, CO and an adatom, a finer k-mesh than the energies' moved an energy of adsorption by up to 0.01 eV (0.5%), a wider cell (where the site was the same) by 0.01 eV (0.6%), and more held layers by 0.07 eV (3.3%), where the percentages are of those energies' mean size.", "method": "Plane-wave PAW DFT in our DFT code. rev-vdW-DF2 made the structures and vibrations, from starts that learned potentials proposed, and r²SCAN+rVV10, optB88-vdW and RPBE are single points on those structures. optB88-vdW is close kin to rev-vdW-DF2, so their agreement shows little. RPBE has no dispersion, so it binds large fragments too weakly, to the slab and to each other. A star marks what is adsorbed. Energies are electronic, with no zero-point energy unless they say so. PET-MAD ran with D3 dispersion. The slab is Ru100, with its lowest 50 atoms held, in a cell of 1.59 nm² by 25 Å, with a dipole correction. Its k-mesh is 2×2 shifted for structures and 3×3 shifted for energies, which are extrapolated from a Gaussian smearing of 0.2 eV. Each energy had a search for lower electronic states. rev-vdW-DF2's also tested for a magnet, and the other methods have spin only where it found one. In a bond or a structure the slab's atoms are marked (s) and the layer's (l), and z is from the slab's highest atom under the layer alone. Atoms count as bonded within 1.22 times the sum of their covalent radii plus 0.1 Å, and hollows of different stacking aren't told apart. Wavenumbers are with the slab held still, so by the reduced mass the stretch of a bond to one of its atoms is too low, by up to about half where that atom is much the lighter. The layer is held still too, so the stretch of a heavy atom's bond to one of its light atoms can be several times too low. The layer's copies are spectators, and whatever the equation names is added to them. Every structure has that same count, which stay whole on the slab but are arranged anew, and its energy is taken against the layer alone, as its own search arranged it, which needn't be the lowest way. What is added can squeeze the spectators into the rest of a small cell, which can cost more than on a wide face at this coverage. Only a metal atom that is added, bare or in a complex, may bond to spectators, and not if one of its ligands is their like. Any other bond to one counts as another species, and so as another step. Whether such a layer would form, or last at a process's temperature, isn't tested here. Each reactant and product is at its lowest found, in a cell of its own with the whole layer. But Ru(chd)(CO)3* was sought by landing the free molecule, so a lower form may lie behind a barrier. A path may pass through such a form, and the values still count from the given one.", "the_layer_alone_in_rev-vdW-DF2": {"copies_by_their_bonds": {"C to 1 Ru": 6}}, "search": "The learned potential PET-MAD began 32 scans, tried tops in 112 further arrangements of the spectators, and refined the lowest. DFT tried 1 of its lowest paths, and a lower one may exist. Moves between sites, of the spectators too, are taken to be faster than the step.", "known_errors": ["Against 15 barriers of small molecules on Ru, Rh, Ir and NiAl, derived from measurements (three are those of functionals that match molecular beams, one of them RPBE), the mean absolute error was 0.41 eV (46% of the mean size) in rev-vdW-DF2, 0.50 (55%) in r²SCAN+rVV10, 0.35 (39%) in optB88-vdW and 0.16 (18%) in RPBE. On average rev-vdW-DF2 put the 7 from the gas 0.56 eV (77%) too low, the 5 splittings on the surface 0.29 eV (31%) too low and the 3 recombinations 0.28 eV (22%) too high. In rev-vdW-DF2, 29 differences between them of over 0.2 eV (0.87 on average) were 58% off, and 86% had the right sign. So rev-vdW-DF2 missed our pass mark (0.2 eV and 25%, with differences under 50% off and 85% right in sign). RPBE met it. Trends between faces are barely tested. No measured case had a halogen, a precursor or a large ligand, or was on Mo or a silicide.", "In all 26 whole reactions that were checked against tabulated enthalpies (of metal halides, carbonyls and RuO₄), all four methods put the way from the gaseous precursor to the film too far uphill, by a mean 1.6 to 1.9 eV a molecule (47% to 57% of the mean size). Their spread doesn't show this error, and how it's shared among the steps is unknown.", "That check is of clean faces. Among spectators only two values were checked, water's binding among O on Ru and CO's barrier to burning among O on Rh (with 0.44 of a layer, against the measured 0.5), and the mean absolute error was 0.18 eV (20% of the mean size) in rev-vdW-DF2, 0.33 (37%) in r²SCAN+rVV10, 0.18 (21%) in optB88-vdW and 0.27 (30%) in RPBE. These are too few for a pass.", "A lower arrangement may exist. A fragment that is no step's reactant has seldom had such a start.", "Of 161 random states and tops on covered faces, a search twice as long from another seed found one lower by over 0.1 eV for 29 (18%), by 1.12 eV at most, and only a higher one for 25. It found one for 1 of the 2 that had none.", "In 14 random cases with no spin in the narrower cells, VASP's r²SCAN+rVV10 gave the saddles' heights over their two ends within 0.008 eV of this program's on average (1.0% of their mean size), and 0.04 eV at worst."], "outcome": "On the lowest proposed path DFT couldn't converge this step's saddle, so the barrier is only an estimate, which may be too high or too low. The top is no stationary point: DFT relaxed it with its reacting coordinates held where PET-MAD's path was highest, and with springs on any other bond within the adsorbate that was about to part. Its distances from the slab were held too, as a first relaxation slid away from that point or was otherwise unsound. ", "entrance": "PET-MAD pressed the molecule through the layer onto the slab and lifted it off in several ways, and DFT relaxed only the highest point of the lowest one or two, with the height of its centre held and springs that keep its bonds from stretching far, which can raise it. A point whose layer then moved by over 0.8 Å is passed over, so the easiest way in may be lower. It lay 5.4 Å from the slab, and at -0.18 eV against the free molecule in rev-vdW-DF2. So no clear barrier over the gas was seen, but the potential may hide one further in.", "in_rev-vdW-DF2": {"apart": {"Ru(chd)(CO)3*": "Ru to 3 Ru; C to 3 Ru (×3); O to 1 Ru (×3)"}, "at_the_top": {"bonds_to_the_slab_Å": {"Ru1–Ru(s)": [2.73, 2.79, 2.83], "C4–Ru(s)": [2.35], "C6–Ru(s)": [2.29], "C16–Ru(s)": [2.09, 2.25, 2.49], "O17–Ru(s)": [2.22], "C18–Ru(s)": [2.0, 2.15], "O19–Ru(s)": [2.26], "C20–Ru(s)": [2.1, 2.11, 2.12], "O21–Ru(s)": [2.19]}, "own_bonds_Å": {"C2–C4": 1.45, "C4–C6": 1.42, "C6–C8": 1.53, "C8–C11": 1.55, "Ru1–C14": 2.44, "C2–C14": 1.39, "C11–C14": 1.51, "Ru1–C16": 2.01, "C16–O17": 1.24, "Ru1–C18": 1.98, "C18–O19": 1.25, "Ru1–C20": 2.0, "C20–O21": 1.27}, "bader_charge_e": -1.42, "bader_charges_e": {"Ru1": 0.57, "C2": -0.03, "C4": -0.12, "C6": -0.12, "C8": 0.04, "C11": 0.05, "C14": -0.13, "C16": 0.45, "O17": -1.06, "C18": 0.44, "O19": -1.06, "C20": 0.32, "O21": -1.04}, "work_function_eV": {"the_layer_alone": 5.92, "with_it": 5.24}, "wavenumbers_cm-1": "28 72 85 97 113 130 142 158 172 179 205 218 248 255 263 265 279 315 321 335 356 392 399 461 496 512 515 525 632 681 750 757 800 852 882 934 941 973 997 1067 1115 1141 1172 1223 1271 1298 1328 1341 1365 1398 1414 1427 1446 1484 1493 2897 2906 2915 2949 2954 2980 3012 3095", "to_the_nearest_spectators_Å": ["O19–C(l) 2.91", "O21–C(l) 3.00", "O17–C(l) 3.01"]}}, "notes": ["The clean face's top is no saddle."], "run_times": ["a search for a fragment's layers with the learned potential PET-MAD (162 atoms): 6,387 s on 16 vCPUs (Intel Xeon).", "anneals by molecular dynamics, and relaxations with a learned potential, and not DFT (112 atoms): 91 s on one shared H100.", "relaxations with a learned potential, and not DFT (112 atoms): 1 s on one shared H100.", "rev-vdW-DF2 relaxation of a slab in our DFT code, 4 runs (112 atoms): 231 to 380 s each on 16 vCPUs (AMD EPYC, Intel Xeon).", "rev-vdW-DF2 single point on a slab in our DFT code, with a search for lower electronic states, 3 runs (112 to 133 atoms): 95 to 1,940 s each on 16 vCPUs (AMD EPYC, Intel Xeon).", "a search for a fragment's poses with the learned potential PET-MAD (121 atoms): 662 s on 16 vCPUs (AMD EPYC).", "a search for a step's saddles with the learned potential PET-MAD, 2 runs (121 to 133 atoms): 5,382 to 5,501 s each on 16 vCPUs (AMD EPYC).", "a search for a fragment's poses among spectators with the learned potential PET-MAD (133 atoms): 1,879 s on 16 vCPUs (Intel Xeon).", "rev-vdW-DF2 search for a saddle and its ends in our DFT code, with the learned potential PET-MAD choosing the steps, 2 runs (133 atoms): 7,078 to 12,660 s each on 16 vCPUs (AMD EPYC, Intel Xeon).", "r²SCAN+rVV10 single point on a slab in our DFT code, with a search for lower electronic states, 2 runs (112 to 133 atoms): 393 to 427 s each on 16 vCPUs (AMD EPYC).", "optB88-vdW single point on a slab in our DFT code, with a search for lower electronic states, 2 runs (112 to 133 atoms): 107 to 497 s each on 16 vCPUs (AMD EPYC, Intel Xeon).", "RPBE single point on a slab in our DFT code, with a search for lower electronic states, 2 runs (112 to 133 atoms): 95 to 239 s each on 16 vCPUs (AMD EPYC, Intel Xeon).", "rev-vdW-DF2 relaxation of a held top in our DFT code, with the learned potential PET-MAD choosing the steps, 2 runs (133 atoms): 181 to 464 s each on 16 vCPUs (AMD EPYC).", "rev-vdW-DF2 force constants of an adsorbate by finite differences in our DFT code, 4 runs (133 atoms): 1,077 to 2,418 s each on 16 vCPUs (AMD EPYC, Intel Xeon)."]}